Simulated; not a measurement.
{"formula": "YTaO4", "space_group": "P2/c", "property": "relaxed structure and ground state", "method": {"name": "vdW-DF3-opt2", "program": "VASP 6.6.1", "in_general": "The crystal is relaxed with density functional theory in VASP, a plane-wave PAW code, using vdW-DF3-opt2, a nonlocal van der Waals functional, with spin. DFT starts from a learned potential's guess (PET-MAD or PET-OMat) where that lies near the starting structure, and from the starting structure too where the guess goes far. A few collinear magnetic orders are tried wherever a moment survives, and the relaxation keeps the starting symmetry unless such an order lowers it. All this is at 0 K, for perfectly ordered crystals, without zero-point energy, spin–orbit coupling or a Hubbard U. VASP gives the energies, forces and stresses, and our own optimiser moves the atoms and the cell, with the stress corrected for the finite cutoff."}, "structure": {"cell": {"a": 5.121, "b": 5.444, "c": 5.31, "beta": 96.56}, "sites": [["Y", "2e", 0, 0.2356, 0.25], ["Ta", "2f", 0.5, 0.6959, 0.25], ["O", "4g", 0.2506, 0.0807, 0.5984], ["O", "4g", 0.2668, 0.4385, 0.9909]], "relaxed_in": "vdW-DF3-opt2", "starting_structure": "a measured one from the Crystallography Open Database", "before_relaxation": {"space_group": "P2/c", "cell": {"a": 5.111, "b": 5.451, "c": 5.298, "beta": 96.45}, "sites": [["Y", "2e", 0, 0.2342, 0.25], ["Ta", "2f", 0.5, 0.6944, 0.25], ["O", "4g", 0.252, 0.084, 0.602], ["O", "4g", 0.268, 0.434, 0.989]]}}, "values": {"volume_Å3_per_atom": 12.25, "density_g_per_cm3": 7.54, "formation_energy_eV_per_atom": -3.495, "band_gap_eV": 4.01, "least_direct_gap_eV": 4.41, "magnetic_order": "none"}, "measured": ["Measured at an unlisted temperature: a = 5.111 Å, b = 5.451 Å, c = 5.298 Å and β = 96.45° (Brixner and Chen, Journal of the Electrochemical Society 130, 2435, 1983; COD 1535553). The relaxed volume is 0.3% larger. In the measured cell, the relaxed fractional coordinates put every atom within 0.03 Å of its measured place."], "notes_on_the_results": {"notes": ["Relaxed YTaO₄: space group P2/c, 12 atoms in the primitive cell, 12.25 Å³ per atom, 7.54 g/cm³", "Neighbours: Y has 8 O at 2.29 to 2.50 Å. Ta has 6 O (2 at 1.88, 2 at 1.99 and 2 at 2.22 Å). O1 has 1 Ta at 1.88 Å and 2 Y at 2.29 and 2.34 Å. O2 has 2 Ta at 1.99 and 2.22 Å and 2 Y at 2.33 and 2.50 Å. The shortest Ta–Ta distance is 3.41 Å, Y–Ta 3.49 Å and Y–Y 3.69 Å.", "Formation energy: −3.495 eV per atom, from hcp Y (space group P6_3/mmc), bcc Ta (space group Im-3m) and O₂ molecules.", "Magnetism: no moments survive from a start with parallel spins.", "Band gap (vdW-DF3-opt2): 4.01 eV, indirect, from Γ to a point near k = (0.34, 0.5, 0.35). The least direct gap is 4.41 eV, at a point near k = (0.25, 0.29, 0.27). Here k is in the reciprocal axes of the conventional cell."]}, "run_times": {"this_calculation": ["VASP, vdW-DF3-opt2 single point, 2 runs (12 atoms): 1.7 min (36 k-points, spin-polarised, light settings) and 2.0 min (150 k-points) on 16 vCPUs (AMD EPYC).", "The learned potential PET-OMat, finite-difference Hessian to precondition DFT's relaxation (12 atoms): 13 s on 4 vCPUs (AMD EPYC).", "VASP, vdW-DF3-opt2 relaxation (12 atoms, 36 k-points, 5 steps): 30 min on 16 vCPUs (AMD EPYC).", "VASP, vdW-DF3-opt2 single point with band energies (12 atoms, 72 k-points, bands at 247 k-points): 4.0 min on 16 vCPUs (AMD EPYC).", "Together these used 10 vCPU-hours."]}}